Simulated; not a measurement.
{"formula": "CsSbO2", "space_group": "C2/c", "property": "lattice thermal conductivity", "of": {"temperature_K": 600}, "method": {"name": "the phonons' Boltzmann equation with three-phonon, four-phonon and isotope scattering, and wave-like tunnelling between branches, on forces from r²SCAN", "program": "The DFT code, phono3py 4.13 and FourPhonon 1.3, with our own scripts for the force constants", "known_error": "In our tests near 300 K, some in PBEsol, crystals that were too anharmonic for this method or had imaginary modes came out at 0.3 to 4 times the measured value."}, "notes": ["Wavevectors q are in the reciprocal axes of the conventional cell. After ≡ comes the shortest equivalent one.", "The values leave out spin–orbit coupling.", "The remaining notes are on the crystal's structure and ground state.", "The gap in r²SCAN is typically 20 to 30% too narrow, by our tests."], "caution": "Some of these results are doubtful; see the notes after them.", "values": {"conductivity_W_per_m_K": null}, "structure": {"cell": {"a": 8.119, "b": 10.004, "c": 5.583, "beta": 121.77}, "sites": [["Cs", "4e", 0, 0.1478, 0.25], ["Sb", "4e", 0, 0.5797, 0.25], ["O", "8f", 0.1706, 0.4577, 0.2012]], "relaxed_in": "r²SCAN", "starting_structure": "a measured one from the Crystallography Open Database"}, "ground_state": {"method": "r²SCAN", "program": "dft", "energy_above_hull_meV_per_atom": 0, "magnetic_order": "none"}, "notes_on_the_results": {"notes": ["The conductivity isn't settled, since at 600 K the calculated widths of its phonons are on average 11.1% of their frequencies, and we trust this perturbation theory only up to 8%. Without four-phonon scattering, whose calculated rates are unsure once they are so high, the mean width would be 5.6%. The fitted force constants give no imaginary phonon.", "The solution itself came to 0.75 W/(m K), as a mean over directions. That and the figures below may be far off, and count as no values. In our tests, crystals that were too anharmonic mostly came out at 0.4 to 0.9 times their measured conductivities, but CuI at 4 times. The force constants were fitted to the forces in 178 randomly displaced supercells, with Born charges found by perturbation theory with r²SCAN.", "By direction, the solution came to 0.72 W/(m K) along a, 0.35 along b and 1.30 along c, and its principal values are 0.35, 0.59 and 1.31. The lowest lies along b.", "The heat capacity is 1.64 MJ/(m³ K). In displacements as large as classical thermal motion's, the cubic forces are 26% of the harmonic ones. The strongest bonds set that figure, which says little of a loosely held atom. Over all the modes, most of which carry little heat, the phonons' widths are on average 11.1% of their frequencies, and would be 5.6% without four-phonon scattering. Four-phonon collisions make 35% of the scattering of those that carry the heat.", "Half of the heat is carried by phonons below 43 cm⁻¹, and nine tenths below 350, in a spectrum that reaches 653 and whose widest gap runs from 477 to 538. Half is carried by free paths of over 2.2 nm, in modes that hold 3.0% of the heat capacity. Half is carried by phonons that are faster than 1.9 km/s, and half by those that live longer than 1.6 ps. These medians follow whichever modes still carry the heat, so more scattering can raise them. Those figures are of the mean over directions. In the worst one, half of the heat is carried by modes that hold 0.88% of the heat capacity, and the carriers' velocities have a median component that way of 1.0 km/s, and their lifetimes a median of 2.2 ps. In the best, those are 2.1%, 1.9 km/s and 1.1 ps.", "By frequency, in steps of 50 cm⁻¹ from zero, the shares of the heat are 55, 13, 1, 3, 4, 7, 7, 4 and 2%, with 5% above 450. By branch, counted from the lowest at each wavevector, the first 6 carry 13, 19, 23, 2, 3 and 3%, and the other 18 together 37%.", "These are the 8 modes with the largest shares of the heat on this mesh of 1,386 wavevectors, each with its number of equivalent wavevectors, its frequency, speed and lifetime, and their joint share: branch 3 at q = (1/9, 0, −1/11), ×2, 23 cm⁻¹, 4.1 km/s, 17 ps, 3.3%; branch 3 at q = (1/9, 1/7, −1/11), ×4, 26 cm⁻¹, 3.8 km/s, 7.2 ps, 2.0%; branch 3 at q = (0, 0, 1/11), ×2, 26 cm⁻¹, 4.0 km/s, 8.3 ps, 1.5%; branch 3 at q = (0, 1/7, 1/11), ×4, 28 cm⁻¹, 3.7 km/s, 5.4 ps, 1.4%; branch 3 at q = (1/9, 0, 0), ×2, 17 cm⁻¹, 3.2 km/s, 12 ps, 1.4%; branch 3 at q = (1/9, 1/7, 0), ×4, 20 cm⁻¹, 3.0 km/s, 7.6 ps, 1.3%; branch 2 at q = (0, 0, 1/11), ×2, 15 cm⁻¹, 2.4 km/s, 17 ps, 1.1%; branch 16 at q = (1/9, 0, 0), ×2, 308 cm⁻¹, 31 km/s, 0.16 ps, 1.0%. The modes nearest Γ also stand for the longer waves that the mesh misses, so their shares, and those of the lowest frequencies, depend on the mesh. The four-phonon rates are sampled at random, so the lifetime and share of a mode that is scattered mostly that way can be far off.", "It would be 52% higher without four-phonon scattering, the same with one isotope of each element, and the same by relaxation times, which treat every collision as resisting the flow. Tunnelling between modes gives 31% of it, or 0.23 W/(m K), which is left out of the shares of the heat above. Our own correction for the longest sound waves, which phono3py's mesh samples poorly, gives 6% of the conductivity. In grains of 100 nm, whose walls scatter every phonon, it is 0.70 W/(m K), or 93% as much. That includes 0.23 W/(m K) of tunnelling, which was calculated again with the walls' scattering added to the modes' widths. Of the heat in those grains, tunnelling aside, half is carried below 48 cm⁻¹ and nine tenths below 363, and the lowest three branches carry 51%. With tunnelling, the conductivity within such a grain is 0.68 W/(m K) along a, 0.33 along b and 1.21 along c. Tunnelling isn't calculated again for the mean values without four-phonon scattering and with one isotope of each element, but is held at 0.23 W/(m K).", "By the fitted force constants, the lowest optical mode at Γ is 50 cm⁻¹, with 63% of its kinetic energy on Sb and 32% on O; and the lowest mode of the waves that double the cell, at the zone-boundary point q = (1, 0, 0) ≡ (0, 1, 0), is 28 cm⁻¹, with 44% of its kinetic energy on Sb, 44% on Cs and 12% on O. Under 40 cm⁻¹ the fit can be off by tens of cm⁻¹, and can hide a weak instability. A mode can be low because its atoms are heavy, so these shares needn't show which atom is held most loosely.", "At 600 K its phonons are strongly damped. Heat then also shifts their frequencies, which is left out, and can change the value by a third or more.", "A separate calculation of its harmonic spectrum, by frozen waves, found no imaginary mode at its own wavevectors."]}, "run_times": {"this_property": ["Drawing of randomly displaced supercells: 2 s on 4 vCPUs (AMD EPYC).", "r²SCAN single point, 170 runs: from 8 s (24 atoms, 4 k-points) to 26 s (40 atoms, 6 k-points) on 4 vCPUs (AMD EPYC), summing to 45 min.", "r²SCAN single point, 12 runs (40 atoms): from 8 s to 12 s (both of those: 2×2×2 k-mesh) on 16 vCPUs (AMD EPYC), summing to 1.8 min.", "r²SCAN DFPT permittivity and Born charges with their ground state (8 atoms, 80 k-points, further k-points of its own for the field's response): 12 s on 16 vCPUs (AMD EPYC).", "phono3py and FourPhonon, phonon Boltzmann transport with three-phonon scattering and randomly sampled four-phonon processes, after a fit of force constants to given forces (8 atoms, 1,386 three-phonon q-points): 6.9 min on 16 vCPUs (AMD EPYC).", "Together these used 5.4 vCPU-hours."]}}